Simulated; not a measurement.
{"step": "Al(N(CH3)2)3* → Al(N(CH3)2)2* + N(CH3)2*", "covered_by": "iPr-dad*, 2 in the cell, or 1.2 a nm²", "abbreviations": {"iPr-dad": "1,4-diisopropyl-1,4-diazabutadiene, C8H16N2"}, "face": "NiAl(110)", "about": "Part of a network of reactions for the thermal atomic layer deposition of NiAl on itself. The slab was cut from the crystal at rev-vdW-DF2's lattice (a = 2.881 Å), and is 6.2 Å thick, with its lowest 50% of atoms held and Al and Ni outermost. In rev-vdW-DF2 it had the lowest surface energy of 8 endings of 5 low-index faces that aren't polar, each in its smallest cell, at chemical potentials midway between those of the film's equilibria with its two neighbouring solids. In rev-vdW-DF2's tests of this slab with Cl, CO and an adatom, a finer k-mesh than the energies' moved an energy of adsorption by up to 0.02 eV (1.2%), a wider cell (where the site was the same) by 0.01 eV (1.1%), and more held layers by 0.04 eV (2.9%), where the percentages are of those energies' mean size.", "method": "Plane-wave PAW DFT in our DFT code. rev-vdW-DF2 made the structures and vibrations, from starts that learned potentials proposed, and r²SCAN+rVV10, optB88-vdW and RPBE are single points on those structures. optB88-vdW is close kin to rev-vdW-DF2, so their agreement shows little. RPBE has no dispersion, so it binds large fragments too weakly, to the slab and to each other. A star marks what is adsorbed. Energies are electronic, with no zero-point energy unless they say so. PET-MAD ran with D3 dispersion. The slab is Al56Ni56, with its lowest 56 atoms held, in a cell of 1.64 nm² by 25 Å, with a dipole correction. Its k-mesh is 2×2 shifted for structures and 3×3 for energies, which are extrapolated from a Gaussian smearing of 0.2 eV. Each energy had a search for lower electronic states. rev-vdW-DF2's also tested for a magnet, and the other methods have spin only where it found one. In a bond or a structure the slab's atoms are marked (s) and the layer's (l), and z is from the slab's highest atom under the layer alone. Atoms count as bonded within 1.22 times the sum of their covalent radii plus 0.1 Å, and hollows of different stacking aren't told apart. Wavenumbers are with the slab held still, so by the reduced mass the stretch of a bond to one of its atoms is too low, by up to about half where that atom is much the lighter. The layer is held still too, so the stretch of a heavy atom's bond to one of its light atoms can be several times too low. The layer's copies are spectators, and whatever the equation names is added to them. Every structure has that same count, which stay whole on the slab but are arranged anew, and its energy is taken against the layer alone, as its own search arranged it, which needn't be the lowest way. What is added can squeeze the spectators into the rest of a small cell, which can cost more than on a wide face at this coverage. Only a metal atom that is added, bare or in a complex, may bond to spectators, and not if one of its ligands is their like. Any other bond to one counts as another species, and so as another step. Whether such a layer would form, or last at a process's temperature, isn't tested here. Each reactant and product is at its lowest found, in a cell of its own with the whole layer. But Al(N(CH3)2)3* was sought by landing the free molecule, so a lower form may lie behind a barrier. A path may pass through such a form, and the values still count from the given one.", "the_layer_alone_in_rev-vdW-DF2": {"copies_by_their_bonds": {"C to 1 Ni; N to 1 Al; N to 1 Al and 1 Ni": 2}}, "search": "The learned potential PET-MAD began 18 scans and 40 guesses with the bonds half made, tried tops in 64 further arrangements of the spectators, and refined the lowest. DFT tried 3 of its lowest paths, and a lower one may exist. Moves between sites, of the spectators too, are taken to be faster than the step.", "known_errors": ["Against 15 barriers of small molecules on Ru, Rh, Ir and NiAl, derived from measurements (three are those of functionals that match molecular beams, one of them RPBE), the mean absolute error was 0.41 eV (46% of the mean size) in rev-vdW-DF2, 0.50 (55%) in r²SCAN+rVV10, 0.35 (39%) in optB88-vdW and 0.16 (18%) in RPBE. On average rev-vdW-DF2 put the 7 from the gas 0.56 eV (77%) too low, the 5 splittings on the surface 0.29 eV (31%) too low and the 3 recombinations 0.28 eV (22%) too high. In rev-vdW-DF2, 29 differences between them of over 0.2 eV (0.87 on average) were 58% off, and 86% had the right sign. So rev-vdW-DF2 missed our pass mark (0.2 eV and 25%, with differences under 50% off and 85% right in sign). RPBE met it. Trends between faces are barely tested. No measured case had a halogen, a precursor or a large ligand, or was on Mo or a silicide.", "In all 26 whole reactions that were checked against tabulated enthalpies (of metal halides, carbonyls and RuO₄), all four methods put the way from the gaseous precursor to the film too far uphill, by a mean 1.6 to 1.9 eV a molecule (47% to 57% of the mean size). Their spread doesn't show this error, and how it's shared among the steps is unknown.", "That check is of clean faces. Among spectators only two values were checked, water's binding among O on Ru and CO's barrier to burning among O on Rh (with 0.44 of a layer, against the measured 0.5), and the mean absolute error was 0.18 eV (20% of the mean size) in rev-vdW-DF2, 0.33 (37%) in r²SCAN+rVV10, 0.18 (21%) in optB88-vdW and 0.27 (30%) in RPBE. These are too few for a pass.", "A lower arrangement may exist. A fragment that is no step's reactant has seldom had such a start.", "Of 161 random states and tops on covered faces, a search twice as long from another seed found one lower by over 0.1 eV for 29 (18%), by 1.12 eV at most, and only a higher one for 25. It found one for 1 of the 2 that had none.", "In 14 random cases with no spin in the narrower cells, VASP's r²SCAN+rVV10 gave the saddles' heights over their two ends within 0.008 eV of this program's on average (1.0% of their mean size), and 0.04 eV at worst."], "outcome": "The top is a saddle that was converged on DFT's forces, with a negative curvature along its mode. DFT relaxations from its two sides gave the structures before and after it. Those could stop at 0.05 eV/Å, so either may be a shelf and no true minimum.", "top_above_the_reactants_eV": {"covered": {"rev-vdW-DF2": 0.92, "r²SCAN+rVV10": 0.95, "optB88-vdW": 0.96, "RPBE": 0.97, "range": "0.05 eV, 5% of their mean size (0.04 eV without RPBE)"}, "clean": {"rev-vdW-DF2": 0.69, "r²SCAN+rVV10": 0.75, "optB88-vdW": 0.71, "RPBE": 0.64}}, "top_above_the_free_molecule_eV": {"covered": {"rev-vdW-DF2": -1.15, "r²SCAN+rVV10": -1.46, "optB88-vdW": -1.32, "RPBE": 1.93, "range": "3.39 eV, 231% of their mean size (0.31 eV without RPBE)", "signs": "differ, but only by RPBE's"}, "clean": {"rev-vdW-DF2": -1.88, "r²SCAN+rVV10": -2.01, "optB88-vdW": -1.98, "RPBE": -0.11}}, "rise_of_the_top_from_the_clean_face_eV": {"rev-vdW-DF2": 0.73, "r²SCAN+rVV10": 0.55, "optB88-vdW": 0.66, "RPBE": 2.04, "range": "1.49 eV, 150% of their mean size (0.18 eV without RPBE)", "signs": "agree"}, "rates": {"about": "By transition-state theory, at kT/h over the highest in free energy of the top and the two sides, with no tunnelling, diffusion or count of equivalent paths. Where two fragments meet, a constant is per site, and is to be multiplied by both coverages. The adsorbate's atoms vibrate harmonically on a rigid slab, with imaginary modes and those under 50 cm⁻¹ raised to that, which understates the entropy of what is loosely bound. They leave out the layer's own vibrations and the entropy of its arrangements. The products apart have no energy here, so no rise to them is counted.", "°C": [200, 300, 400], "forward": {"rev-vdW-DF2_zero_point_change_to_the_top_eV": -0.03, "rev-vdW-DF2_prefactor_over_the_top_at_300_°C_per_s": "8.0e+12", "log10_rate_constant_per_s": {"rev-vdW-DF2": [3.4, 5.1, 6.3], "r²SCAN+rVV10": [3.1, 4.8, 6.1], "optB88-vdW": [3.0, 4.8, 6.0], "RPBE": [2.8, 4.6, 5.9], "range": [0.6, 0.5, 0.4], "range_without_RPBE": [0.4, 0.3, 0.3]}}, "from_the_gas": {"about": "Of an ideal gas that is trapped at every collision, and then either leaves or takes this step, on 15 sites a nm². It assumes a free way to where the path begins, which may be a ready hole in the layer, so the real chance may be orders of magnitude lower.", "collisions_per_site_and_s_at_10_Pa": [6400.0, 5800.0, 5400.0], "log10_chance_per_collision_if_the_way_in_is_free": {"rev-vdW-DF2": [0.0, 0.0, 0.0], "r²SCAN+rVV10": [0.0, 0.0, 0.0], "optB88-vdW": [0.0, 0.0, 0.0], "RPBE": [-28.5, -24.8, -22.1], "range": [28.5, 24.8, 22.1], "range_without_RPBE": [0.0, 0.0, 0.0]}}}, "in_rev-vdW-DF2": {"apart": {"Al(N(CH3)2)3*": "Al to 2 Al and 1 Ni; N to 1 Al (×2)"}, "along_the_path": {"before": {"eV_against_the_top_on_the_structures_mesh": -0.92, "parting_Al1–N6_Å": 1.99, "bonded": "Al to 2 Al and 1 Ni; N to 1 Al (×2)"}, "top": {"eV_against_the_top_on_the_structures_mesh": 0.0, "parting_Al1–N6_Å": 3.18, "bonded": "Al to 2 Al and 1 Ni; N to 1 Al (×2)"}, "after": {"eV_against_the_top_on_the_structures_mesh": -0.03, "parting_Al1–N6_Å": 3.51, "bonded": "Al to 2 Al and 1 Ni; N to 1 Al and 1 Ni; N to 1 Al"}}, "at_the_top": {"bonds_to_the_slab_Å": {"Al1–Ni(s)": [2.29], "Al1–Al(s)": [2.82, 2.91], "N6–Al(s)": [1.94], "N24–Al(s)": [2.12]}, "own_bonds_Å": {"C2–N6": 1.46, "N6–C7": 1.46, "Al1–N15": 1.81, "C11–N15": 1.45, "N15–C16": 1.45, "Al1–N24": 1.94, "C20–N24": 1.47, "N24–C25": 1.47}, "bader_charge_e": -0.41, "bader_charges_e": {"Al1": 2.03, "C2": 0.33, "N6": -1.3, "C7": 0.29, "C11": 0.36, "N15": -1.4, "C16": 0.35, "C20": 0.3, "N24": -1.48, "C25": 0.28}, "work_function_eV": {"the_layer_alone": 3.62, "with_it": 3.29}, "wavenumbers_cm-1": "83i 58 82 94 110 121 128 132 166 179 192 204 210 215 230 239 245 257 278 286 292 300 330 376 383 399 438 499 542 635 907 922 976 1029 1032 1055 1065 1083 1088 1107 1111 1129 1134 1138 1158 1205 1211 1255 1366 1378 1388 1390 1399 1404 1410 1414 1417 1419 1422 1424 1435 1439 1447 1448 1450 1465 2834 2844 2846 2858 2863 2863 2870 2882 2912 2921 2929 2936 2943 2947 2952 2993 3035 3093", "to_the_nearest_spectators_Å": ["H3–H(l) 1.94", "H26–H(l) 1.99"], "structure_Å": "Al1 0.00 0.00 1.92; C2 3.25 -1.67 2.56; H3 2.96 -2.57 2.01; H4 4.28 -1.81 2.92; H5 2.60 -1.56 3.46; N6 3.13 -0.51 1.69; C7 3.47 0.68 2.48; H8 2.93 0.67 3.44; H9 4.56 0.73 2.70; H10 3.18 1.60 1.95; C11 0.08 0.19 4.81; H12 -0.23 -0.86 4.72; H13 1.03 0.22 5.39; H14 -0.68 0.72 5.43; N15 0.23 0.82 3.51; C16 0.61 2.21 3.66; H17 1.54 2.33 4.24; H18 0.79 2.68 2.67; H19 -0.18 2.78 4.19; C20 0.16 -2.91 2.87; H21 1.16 -3.04 2.45; H22 -0.38 -3.87 2.72; H23 0.24 -2.72 3.96; N24 -0.55 -1.85 2.16; C25 -1.94 -1.87 2.64; H26 -2.40 -2.85 2.42; H27 -2.56 -1.11 2.13; H28 -1.99 -1.71 3.73; Al(s) 2.16 -0.41 0.02; Al(s) -0.28 -2.11 0.07; Ni(s) -0.14 0.41 -0.33; H(l) 3.66 -4.37 2.17; H(l) -4.28 -2.98 3.07"}}, "notes": ["In RPBE the reactant lies above the free molecule at this structure, so barriers and rates from that state mean little there."], "doubts": ["The barrier to getting through the layer from the gas has no estimate here, and may be what limits this step."], "run_times": ["a search for a fragment's layers with the learned potential PET-MAD (268 atoms): 5,467 s on 16 vCPUs (AMD EPYC).", "anneals by molecular dynamics, and relaxations with a learned potential, and not DFT (164 atoms): 91 s on one shared H100.", "relaxations with a learned potential, and not DFT (164 atoms): 1 s on one shared H100.", "rev-vdW-DF2 relaxation of a slab in our DFT code, 4 runs (164 atoms): 470 to 652 s each on 16 vCPUs (AMD EPYC).", "rev-vdW-DF2 single point on a slab in our DFT code, with a search for lower electronic states, 4 runs (164 to 192 atoms): 64 to 855 s each on 16 vCPUs (AMD EPYC, Intel Xeon).", "a search for a fragment's poses with the learned potential PET-MAD (140 atoms): 2,565 s on 16 vCPUs (AMD EPYC).", "a search for a step's saddles with the learned potential PET-MAD, 2 runs (140 to 192 atoms): 1,501 to 3,162 s each on 16 vCPUs (AMD EPYC).", "a search for a fragment's poses among spectators with the learned potential PET-MAD (192 atoms): 2,458 s on 16 vCPUs (AMD EPYC).", "rev-vdW-DF2 search for a saddle and its ends in our DFT code, with the learned potential PET-MAD choosing the steps (192 atoms): 4,153 s on 16 vCPUs (Intel Xeon).", "r²SCAN+rVV10 single point on a slab in our DFT code, with a search for lower electronic states, 2 runs (164 to 192 atoms): 257 to 904 s each on 16 vCPUs (AMD EPYC, Intel Xeon).", "optB88-vdW single point on a slab in our DFT code, with a search for lower electronic states, 2 runs (164 to 192 atoms): 81 to 161 s each on 16 vCPUs (AMD EPYC, Intel Xeon).", "RPBE single point on a slab in our DFT code, with a search for lower electronic states, 2 runs (164 to 192 atoms): 100 to 163 s each on 16 vCPUs (Intel Xeon).", "rev-vdW-DF2 force constants of an adsorbate by finite differences in our DFT code, 5 runs (192 atoms): 748 to 1,112 s each on 16 vCPUs (AMD EPYC)."]}